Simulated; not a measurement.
{"material": "amorphous Si₅Te₅₀S₄₅", "nominal_atomic_percent": {"S": 45.0, "Si": 5.0, "Te": 50.0}, "how_its_cells_were_made": "A learned potential (a NEP) cooled 6 melts of about 100 atoms (starting temperature 1200 K) at 0.7 K/ps, under 0.3 GPa, and another, PET-MAD, annealed them. VASP, in r²SCAN+rVV10 without spin, then relaxed each glass's atoms and volume at 0 K. The melts were cooled under a load, which was chosen to bring six trial glasses near their measured densities. So fast a quench leaves more disorder than a real glass has, and the composition may really crystallise or unmix.", "cells": 6, "density": {"method": "The volume that VASP's r²SCAN+rVV10 gave after the learned potential's quench.", "known_error": "It was about 4% under the measured density in 32 chalcogenide glasses and films.", "g_per_cm3": 4.25}, "thermal_conductivity": {"method": "Calculated by the harmonic theory of Allen and Feldman, in r²SCAN+rVV10 without spin, by our plane-wave PAW DFT code. That relaxed each cell's atoms again at its volume, to 0.003 eV/Å, and found its force constants by perturbation theory, at 300 eV and Γ. They were interpolated to 4×4×4 wavevectors, with the long-ranged forces of the Born charges. Those forces are left out in cells 1, 3 and 6, where the filled and empty levels at that k-point, which may be a defect's, lie within 0.5 eV, and the levels there are smeared by 0.05 eV. A mode's diffusivity sums its couplings to the others by the heat flux, and we gave that sum's delta function a Gaussian's standard deviation of 0.38 to 0.4 meV, which is four spacings of the lower half of the modes. The modes have Bose–Einstein statistics, and the structure is frozen at every temperature. Anharmonicity, the long free paths of sound waves, any electrons' heat and a film's interfaces are left out.", "known_error": "It usually reads low, and it failed its check on changes. For about 35 chalcogenide glasses and films at room temperature, it gave a median of about 0.75 of the measured value, and 0.6 to 1.15 for eight in ten. Most bulk selenides read about 0.7, as did Ge₂Sb₂Te₅, the best-measured film, while one laboratory's films and two Te-rich glasses mostly read high. It followed the changes among bulk Ge–Ga–Se glasses, but among like tellurides it did worse than assuming none. Other temperatures are unchecked, and many such glasses soften or crystallise below 600 K.", "numerical_tests": "In tests on about ten chalcogenide cells, another k-point moved the value at 300 K by up to 4%, and the recommended 500 eV by about 1% at most. Leaving out the Born charges' forces lowered it by 2 to 6%. VASP's force constants, with our own sum, gave 7% more in one cell. Twice the atoms moved GeSe₂'s by −1 ± 3%.", "cautions": ["Some of these results are doubtful; see the notes after them."], "at_300_k_w_per_m_k": 0.142, "its_standard_error_over_the_cells": 0.004, "by_cell_at_300_k_w_per_m_k": {"1": 0.161, "2": 0.132, "3": 0.138, "4": 0.137, "5": 0.149, "6": 0.136}, "thermal_diffusivity_at_300_k_mm2_per_s": 0.115, "by_temperature_w_per_m_k": {"100 K": 0.131, "150 K": 0.137, "200 K": 0.14, "250 K": 0.141, "300 K": 0.142, "400 K": 0.143, "500 K": 0.143, "600 K": 0.144}, "notes_on_the_results": {"cautions": ["In cell 1, some interpolated modes away from Γ are imaginary, and are left out."]}}, "minimum_thermal_conductivity": {"method": "Cahill and Pohl's formula, for comparison, with the speeds of sound from Voigt's averages of VASP's r²SCAN+rVV10 elastic constants. For those a learned potential proposed how the ions follow a strain.", "known_error": "It reads high. For about 35 chalcogenides, the value at 300 K was a median 1.3 times the measured one, and 1.1 to 2.1 for eight in ten. Such cells' Young's moduli average about 14% under the measured ones, so the speeds are probably a little low.", "longitudinal_and_transverse_speeds_km_per_s": [2.3, 1.2], "at_300_k_w_per_m_k": 0.26, "at_high_temperature_w_per_m_k": 0.27}, "thermodynamics": {"method": "Our harmonic sums over the same r²SCAN+rVV10 modes of our DFT code, at constant volume.", "known_error": "They weren't checked against measurements. They leave out anharmonicity, expansion, the glass transition and the configurational entropy.", "heat_capacity_j_per_g_k": {"100 K": 0.211, "150 K": 0.248, "200 K": 0.269, "250 K": 0.282, "300 K": 0.29, "400 K": 0.299, "500 K": 0.304, "600 K": 0.307}, "vibrational_entropy_at_300_k_j_per_k_and_mole_of_atoms": 41.0, "zero_point_energy_mev_per_atom": 30.3}, "vibrations": {"method": "Our sums over the same harmonic r²SCAN+rVV10 modes and Allen–Feldman diffusivities of our DFT code, with the cells pooled. A participation ratio is 1 where all atoms share a mode's energy equally.", "known_error": "They weren't checked against measurements. In four cells of various glasses, VASP's wavenumbers agreed within about 5 cm⁻¹ (root mean square). So small a cell describes the lowest band poorly, and overstates a localised mode's participation ratio.", "columns": ["per cent of the modes", "their mean diffusivity in mm²/s", "per cent of the conductivity at 300 K", "their mean participation ratio at Γ", "per cent of the infrared intensity at Γ, by the Born charges of cells 2, 4 and 5"], "by_wavenumber_per_cm": {"0 to 50": [18.5, 0.285, 49.5, 0.37, 4.9], "50 to 100": [24.7, 0.146, 33.4, 0.36, 12.7], "100 to 150": [17.2, 0.075, 11.7, 0.25, 15.2], "150 to 200": [12.3, 0.037, 4.1, 0.15, 12.3], "200 to 250": [5.2, 0.012, 0.5, 0.07, 7.7], "250 to 300": [5.5, 0.008, 0.3, 0.04, 5.7], "300 to 350": [5.1, 0.007, 0.3, 0.04, 6.7], "350 to 400": [2.2, 0.002, 0.0, 0.05, 3.7], "400 to 450": [2.5, 0.002, 0.0, 0.05, 1.4], "450 to 500": [3.0, 0.008, 0.1, 0.04, 14.6], "500 to 550": [2.1, 0.004, 0.0, 0.04, 8.0], "550 to 600": [1.4, 0.003, 0.0, 0.05, 6.5], "600 to 650": [0.2, 0.001, 0.0, 0.04, 0.7]}}, "dielectric_response": {"method": "Perturbation theory in r²SCAN+rVV10 by our DFT code, on one shifted k-point, with the ions' part from the harmonic modes at Γ. One soft mode can dominate that part in a cell, so these are medians over cells 2, 4 and 5.", "known_error": "These weren't checked against measurements, and defect levels in a quenched cell's gap can inflate them. In 99 chalcogenide cells the electronic constant was a median 6% above that of a method in VASP, and the static one 9%. In cells 2, 4 and 5, the program warned that the k-points may be too few for this response.", "electronic_dielectric_constant": 12.3, "static_dielectric_constant": 31.0, "mean_born_charges_e": {"S": -1.27, "Si": 2.86, "Te": 0.87}}, "run_times": ["r²SCAN+rVV10 relaxation, perturbation theory and Allen–Feldman sums in our DFT code, 3 runs (100 atoms): 753 to 1,021 s each on 16 vCPUs (AMD EPYC).", "r²SCAN+rVV10 relaxation, perturbation theory with a field and Allen–Feldman sums in our DFT code, 3 runs (100 atoms): 770 to 1,121 s each on 16 vCPUs (AMD EPYC)."]}